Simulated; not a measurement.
{"formula": "Er4Os7Ge6", "space_group": "Im-3m", "property": "electric field gradients and quadrupole couplings", "method": {"name": "r²SCAN", "program": "our DFT code", "known_error": "These runs use's own PAW data, which differ from the ground state's."}, "notes": ["The gradients are for atoms at rest. Vzz is the tensor's principal value of largest size. A coupling is the size of eQVzz/h, for the isotope's tabulated quadrupole moment Q (Stone, IAEA, INDC(NDS)-0833, 2021). A site's number counts its element's sites in the structure's order.", "Spin–orbit coupling is left out, which can move the gradients at and beside Os. In our tests it moved some heavy elements' by next to nothing, and Bi's in Bi₂Se₃ by over half.", "In our tests on five metals of lanthanides with 4f in the core, each relaxed in both codes, our DFT code's and VASP's gradients at atoms other than the lanthanide and Pt differed by up to a quarter, and small ones and their asymmetries by more.", "Any hyperfine field from the 4f moments of Er is left out.", "The remaining notes are on the crystal's structure and ground state.", "Er is calculated as trivalent, with its 4f electrons held in the core, so their moment and levels are left out. Its PAW file is pslibrary's, regenerated with an added f projector that was set by agreement with VASP.", "The ground state's values with spin–orbit coupling are our DFT code's without it, plus the changes that VASP finds in r²SCAN, since our DFT code can't add it with our PAW files that hold 4f electrons in the core."], "caution": "Some of these results are doubtful; see the notes after them.", "values": {"sites": {"Er": {"Vzz_1e21_V_per_m2": null}, "Os1": {"Vzz_1e21_V_per_m2": 0.0}, "Os2": {"Vzz_1e21_V_per_m2": -0.94, "asymmetry": 0.0, "Vzz_axis": "along ⟨100⟩", "isotope": "189Os", "quadrupole_coupling_size_MHz": 19.5, "highest_NQR_line_MHz": 9.75}, "Ge": {"Vzz_1e21_V_per_m2": null}}}, "structure": {"cell": {"a": 8.288}, "sites": [["Er", "8c", 0.25, 0.25, 0.25], ["Os", "2a", 0, 0, 0], ["Os", "12d", 0.25, 0, 0.5], ["Ge", "12e", 0.3115, 0, 0]], "relaxed_in": "r²SCAN", "starting_structure": "a calculated one from the Materials Project"}, "ground_state": {"method": "r²SCAN", "program": "our DFT code", "energy_above_hull_meV_per_atom": 16, "magnetic_order_without_4f_moments": "none"}, "notes_on_the_results": {"notes": ["In 10²¹ V/m², Vzz comes out as +29.8 (asymmetry 0.00) at Er. That isn't given as a value, since the 4f electrons are frozen as a round shell, which leaves out their own gradient.", "In 10²¹ V/m², Vzz comes out as −0.13 (asymmetry 0.00) at Ge. That isn't given as a value, since it changes much with the k-points.", "At Os2, a coarser mesh of k-points changes the gradient by 13%.", "By Löwdin's projections in our DFT code, Os2's d orbitals hold 7.08 electrons, and dxy + dx²−y² − (dxz + dyz)/2 − dz² is +0.29, with z along the axis of Vzz. These counts move charge from anions to cations, so they compare only between sites with like neighbours, and to about 0.03 electron. A positive imbalance makes Vzz more positive, but uneven p orbitals, which aren't counted, often outweigh it.", "We haven't compared a gradient at Os2 with measurement, so the known error doesn't cover it.", "The remaining notes are on the crystal's structure and ground state.", "Spin–orbit coupling takes the ground state's density of states at the Fermi level from 0.88 to 0.68 per eV per atom. So large a change may come from a sharp peak, and is then unreliable."]}, "run_times": {"this_property": ["Our DFT code, r²SCAN single point with electric field gradients (17 atoms, 9×9×9 k-mesh): 23 s on 4 vCPUs (Intel Xeon).", "Our DFT code, r²SCAN single point with electric field gradients on a coarser k-mesh as a check (17 atoms, 7×7×7 k-mesh): 29 s on 4 vCPUs (Intel Xeon).", "Our DFT code, r²SCAN single point (17 atoms, 7×7×7 k-mesh): 30 s on 4 vCPUs (AMD EPYC).", "Together these used 5.5 vCPU-minutes."]}}